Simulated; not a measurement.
{"formula": "RhSF", "space_group": "P2_1/c", "property": "elastic stiffness", "method": {"name": "r²SCAN, from the stresses under strains of about 1% with the atoms relaxed, at 0 K", "program": "dft", "known_error": "In our tests of r²SCAN on semiconductors and insulators without moments, the bulk modulus was typically 6% from the measured one (167 crystals), and the shear modulus 4%, mostly too high (57)."}, "notes": ["The constants are the independent ones, in Voigt's notation, with x along a and y in the plane of a and b.", "The first three moduli are a polycrystal's, as Hill's means of Reuss's and Voigt's bounds, and they give the sound speeds and the Debye temperature. The hydrostatic bulk modulus is a single crystal's, in the limit of zero pressure. The minimum conductivity is Cahill's estimate of what vibrations alone would carry in the same solid fully disordered, at high temperature, and isn't the crystal's.", "An elastically stable crystal can still have unstable vibrations."], "caution": "The crystal's structure or ground state is in some doubt; see the notes after the results.", "values": {"bulk_modulus_GPa": 120, "shear_modulus_GPa": 41.5, "young_modulus_GPa": 112, "poisson_ratio": 0.35, "elastically_stable": true, "elastic_constants_GPa": {"C11": 167, "C12": 109, "C13": 108, "C22": 150, "C23": 93.3, "C33": 172, "C44": 65.7, "C55": 39.2, "C66": 62.5, "C15": 15.1, "C25": 4.7, "C35": 23.5, "C46": -9.4}, "density_g_per_cm3": 5.9, "hydrostatic_bulk_modulus_GPa": 117, "bulk_modulus_bounds_GPa": [117, 123], "shear_modulus_bounds_GPa": [37.7, 45.4], "universal_anisotropy_index": 1.1, "bulk_over_shear_modulus": 2.89, "young_moduli_along_x_y_z_GPa": [73.0, 71.4, 89.4], "linear_compressibilities_along_x_y_z_per_TPa": [2.09, 3.31, 3.14], "longitudinal_sound_speed_km_per_s": 5.46, "transverse_sound_speed_km_per_s": 2.65, "mean_sound_speed_km_per_s": 2.98, "debye_temperature_K": 364, "minimum_lattice_thermal_conductivity_W_per_m_K": 1.0}, "structure": {"cell": {"a": 6.02, "b": 5.179, "c": 5.937, "beta": 110.51}, "sites": [["Rh", "4e", 0.243, 0.0075, 0.2587], ["S", "4e", 0.1416, 0.1117, 0.8667], ["F", "4e", 0.3975, 0.6655, 0.1144]], "relaxed_in": "r²SCAN", "starting_structure": "a calculated one from the Alexandria database"}, "ground_state": {"method": "r²SCAN", "program": "dft", "energy_above_hull_meV_per_atom": 90, "magnetic_order": "none"}, "notes_on_the_results": {"notes": ["The remaining notes are on the crystal's structure and ground state.", "The crystal lies 90 meV per atom above another structure of this formula, one built by analogy with a form of RhSeF, in space group P3m1.", "In our tests on compounds of Rh, Ir, Pd, Pt or Au with oxygen or a halogen, so narrow a gap in r²SCAN was typically 45 to 65% narrower than HSE06's, which may itself be too wide."]}, "run_times": {"this_property": ["r²SCAN relaxation in a fixed cell for the elastic constants, 9 runs (12 atoms, 288 k-points): from 16 s (3 steps) to 59 s (5 steps) on 16 vCPUs (Intel Xeon), summing to 5.1 min."]}}